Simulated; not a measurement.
{"formula": "BaZrO3", "space_group": "Pm-3m", "property": "an insulator's optical gap, which is its quasiparticle gap less the exciton's binding", "method": {"name": "G₀W₀ with the Bethe–Salpeter equation, starting from the crystal as relaxed in r²SCAN", "program": "dft", "as_run": ["Optical gap by G₀W₀ and the Bethe–Salpeter equation, in the DFT code, from r²SCAN's states on its structure from r²SCAN. Spin–orbit coupling, phonons and the ions' screening are left out."], "by_quantity": ["optical gap: G₀W₀ and the Bethe–Salpeter equation, for the lowest exciton, which may be dark or indirect; estimated for the indirect exciton, with the direct one at 5.14 eV"], "in_general": "The lowest singlet exciton's binding energy is taken off G₀W₀'s gap from r²SCAN, which copper can make 1 eV too low. Spin–orbit coupling, phonons and the ions' screening are left out. The result missed 45 measured optical gaps above 3 eV by 0.4 eV on average, against HSE06's 0.8. It was 0.3 eV too high in d⁰ and f⁰ oxides under 5 eV, probably partly because our basis is incomplete, and averaged 0.3 too low above 5 eV. The DFT code calculates the quasiparticle levels and solves the equation. Our own scripts extrapolate both in k-points and basis, subtract the binding from the gap, and use the Wannier–Mott formula for an exciton that is too wide.", "caveats": ["No parameter was fitted to measurement, but r²SCAN is G₀W₀'s usual start here because it came nearest to measured gaps in tests, which may have included this crystal."]}, "notes": ["Optical gap by G₀W₀ and the Bethe–Salpeter equation, in the DFT code, from r²SCAN's states on its structure from r²SCAN. Spin–orbit coupling, phonons and the ions' screening are left out."], "values": {"optical_gap_by_G₀W₀_and_the_Bethe–Salpeter_equation_in_eV": "4.83 (estimated for the indirect exciton, with the direct one at 5.14 eV)", "energy_of_the_lowest_direct_exciton_by_G₀W₀_and_the_Bethe–Salpeter_equation_in_eV": 5.14, "excess_of_the_least_direct_gap_over_the_band_gap_by_G₀W₀_before_the_exciton_in_eV": 0.31, "binding_energy_of_the_exciton_that_the_optical_gap_counts_in_eV": 0.33, "band_gap_by_G₀W₀_before_the_exciton_in_eV": 5.16, "is_found_to_have_a_dark_or_weak_lowest_exciton_with_no_bright_line_within_0.4_eV_(counted_as_no_if_its_brightness_isn't_calculated)": false}, "structure": {"cell": {"a": 4.205}, "sites": [["Ba", "1a", 0, 0, 0], ["Zr", "1b", 0.5, 0.5, 0.5], ["O", "3c", 0, 0.5, 0.5]], "relaxed_in": "r²SCAN", "starting_structure": "a measured one from the Crystallography Open Database"}, "notes_on_the_results": {"notes": ["Band gap by G₀W₀: 5.16 eV, indirect, from R to Γ. The least direct gap is 5.47 eV, at Γ.", "On r²SCAN's bands, all moved by one shift, the equation binds the lowest singlet exciton by 0.36 eV below the least direct gap, with an electronic permittivity of 4.16 in the random-phase approximation, after numerical corrections to the 0.36 and 0.35 eV that meshes of 864 and 2048 k-points give. On G₀W₀'s own levels, by a run on a coarse mesh, that becomes 0.33 eV.", "The lowest singlet (3 states alike) is dark, with an oscillator strength under 0.0001 per nm³. It sets the optical gap all the same, since it can still absorb a little, by itself or with a phonon. The first bright line lies about 20 meV above it.", "Optical gap: 4.83 eV, with a numerical error of about 0.07 eV. That is an estimate of the indirect exciton's energy. Only the direct exciton is calculated, which lies at 5.14 eV, and the indirect one is taken to be bound as strongly. A compact exciton gains less from an indirect gap, so the real edge may lie somewhat higher. Light makes an indirect exciton only with a phonon, so absorption begins weakly."], "on_the_method": {"caveats": ["Optical gap: 4.83 eV, with a numerical error of about 0.07 eV. That is an estimate of the indirect exciton's energy."], "uncertainty_of_the_calculation": {"optical gap": "0.07 eV"}}}, "run_times": {"this_calculation": ["G₀W₀@r²SCAN quasiparticle energies with their ground state, 6 runs (5 atoms): from 4 s (2×2×2 k-mesh, 189 bands, 100 eV screening cutoff) to 6.0 min (2×2×2 k-mesh, 1,371 bands, 400 eV screening cutoff) on 4 vCPUs (Intel Xeon), summing to 8.8 min.", "r²SCAN single point with band energies, 3 runs (5 atoms): from 1 s (128 k-points, bands at 10 k-points) to 12 s (500 k-points, bands at 53 k-points) on 4 vCPUs (Intel Xeon), summing to 23 s.", "r²SCAN DFPT permittivity and Born charges with their ground state (5 atoms, 256 k-points): 12 s on 4 vCPUs (Intel Xeon).", "BSE@r²SCAN singlet and triplet excitons with their ground state and RPA screening, 5 runs (5 atoms): from 3 s (5×5×5 k-mesh, 9 valence and 3 conduction bands, 60 empty bands in the screening, 50 eV screening cutoff) to 6.0 min (2,048 k-points, 9 valence and 3 conduction bands, 60 empty bands in the screening, 50 eV screening cutoff) on 16 vCPUs, summing to 7.4 min.", "BSE@G₀W₀@r²SCAN singlet exciton with its quasiparticle energies and ground state (5 atoms, 5×5×5 k-mesh, 9 valence and 3 conduction bands, 169 empty bands in the screening, 100 eV screening cutoff): 67 s on 16 vCPUs (Intel Xeon).", "Together these used 2.9 vCPU-hours."]}}